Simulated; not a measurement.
{"formula": "Ba4OBr6", "space_group": "P6_3mc", "property": "relaxed structure and formation energy", "method": {"name": "r²SCAN+rVV10", "program": "dft", "known_error": "On compounds with a large volume per atom in our tests, it missed measured formation enthalpies by 0.06 eV per atom and volumes by 1.7% on average. Its competing phases and elements may have used any of our builds. Put on one zero, their energies agreed within 0.13 meV per atom in nine of ten, but about one magnetic run in fifty ended in another state."}, "notes": ["A learned potential took the relaxation's first steps, and DFT finished it. No distortion of lower symmetry was looked for, except any that an order of spins or orbitals brings, so the crystal may be unstable against one.", "The hull is built from a list of measured and predicted phases of these elements, in the same method. Most of those were relaxed by a learned potential and then loosely by DFT, which in a few left the potential's cell as it was.", "A label such as Ba1 counts that element's sites, in the structure's order.", "The formation energy is relative to bcc Ba, O₂ molecules and solid Br₂.", "The gap of a halide in r²SCAN+rVV10 is typically 25 to 35% too narrow, by our tests."], "structure": {"cell": {"a": 10.326, "c": 7.861}, "sites": [["Ba", "2b", "1/3", "2/3", 0], ["Ba", "6c", 0.1989, 0.8011, 0.4179], ["O", "2b", "1/3", "2/3", 0.3189], ["Br", "6c", 0.1413, 0.8587, 0.0228], ["Br", "6c", 0.4703, 0.5297, 0.7106]], "relaxed_in": "r²SCAN+rVV10", "before_relaxation": {"source": "a calculated one from the Materials Project", "space_group": "P6_3mc", "cell": {"a": 10.452, "c": 7.991}, "sites": [["Ba", "2b", "1/3", "2/3", 0], ["Ba", "6c", 0.199, 0.801, 0.4187], ["O", "2b", "1/3", "2/3", 0.319], ["Br", "6c", 0.1425, 0.8575, 0.0258], ["Br", "6c", 0.4693, 0.5307, 0.7105]]}}, "values": {"formation_energy_eV_per_atom": -2.678, "energy_above_hull_meV_per_atom": 0, "cohesive_energy_eV_per_atom": 4.55, "band_gap_eV": 4.98, "gap_is_direct": false, "least_direct_gap_eV": 5.05, "density_g_per_cm3": 4.78, "volume_Å3_per_atom": 33.0, "magnetic_order": "none", "dimensions_of_bonding": 3, "is_polar": true, "nearest_neighbours_Å": {"Ba–O": 2.51, "Ba–Br": 3.27}, "neighbours": {"Ba1": "1 O at 2.51 Å and 9 Br (3 at 3.34, 3 at 3.44 and 3 at 3.88 Å)", "Ba2": "1 O at 2.53 Å and 7 Br at 3.27 to 3.51 Å", "O": "4 Ba (1 at 2.51 and 3 at 2.53 Å)", "Br1": "4 Ba (1 at 3.27, 2 at 3.28 and 1 at 3.44 Å)", "Br2": "6 Ba (3 at 3.34, 2 at 3.51 and 1 at 3.88 Å)"}, "lowest_mixture_of_other_formulas": [{"formula": "BaBr2", "space_group": "Pnma", "share_of_atoms": 0.545, "formation_energy_eV_per_atom": -2.556, "structure_is_from": "the Materials Project"}, {"formula": "Ba2OBr2", "space_group": "Ibam", "share_of_atoms": 0.455, "formation_energy_eV_per_atom": -2.747, "structure_is_from": "the Materials Project"}], "energy_above_that_mixture_meV_per_atom": -35}, "notes_on_the_results": {"notes": ["Through its 1 O and 9 Br, Ba1 shares faces with 9 Ba, edges with 3 Ba, and corners with 6 Ba. Through its 1 O and 7 Br, Ba2 shares faces with 5 Ba, edges with 5 Ba, and corners with 6 Ba.", "Learned potentials relaxed some other structures of this formula and put them higher, and DFT didn't calculate them. The nearest are in space groups P4_2/nmc and P2_12_12_1, and are estimated to lie about 110 and 130 meV per atom higher.", "The relaxed crystal is itself among the listed phases, one from the Materials Project, and the Materials Project or the COD lists a sample in its space group.", "No moments survive from a start with parallel spins.", "The band gap is indirect, from H to Γ. The least direct gap lies at Γ."]}, "run_times": {"relaxation_and_ground_state": ["r²SCAN+rVV10 single point, 2 runs (22 atoms): 13 s (3×3×3 k-mesh, spin-polarised) and 13 s (80 k-points) on 16 vCPUs (AMD EPYC).", "r²SCAN+rVV10 relaxation (22 atoms, 3×3×3 k-mesh, 6 steps): 16 s on 16 vCPUs (AMD EPYC).", "r²SCAN+rVV10 single point with band energies, 2 runs (22 atoms, 3×3×3 k-mesh): 9 s (bands at 12 k-points) and 22 s (bands at 25 k-points) on 16 vCPUs (AMD EPYC).", "Together these used 19 vCPU-minutes."]}}